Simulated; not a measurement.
{"material": "Cu₃Au(111) on YOF(0001) (rhombohedral oxyfluoride structure)", "family": "metal films on oxides and halides", "design": {"metal": "Cu3Au(111)", "substrate": "YOF(0001)"}, "interface": "Cu₃Au(111) on YOF(0001) (rhombohedral oxyfluoride structure)", "metal_structure": "L1₂", "model": "A clean film on a clean face, at 0 K. It is strained to a common cell with at least six of its atoms to a layer, and never to a smaller one or a multiple of that, even where the two lattices match, so it usually meets the face at many different sites. The work of adhesion is the work to part them, or twice the metal's surface energy if that is less. The contact angle follows from it by the Young–Dupré equation.", "method": "r²SCAN+rVV10 with PAW at 450 eV, in the DFT code. The learned potential PET-MAD searched for the face's reconstruction and the film's placing, and DFT relaxed the lowest that it found, with the ceramic's lower half held and the film's outer layers rigid. There is no dipole correction. Each material's crystal and surface energy, and an insulator's band edges, were calculated once beforehand, and aren't among this design's timed runs.", "check_against_measurements": {"summary": "The work of adhesion was compared with published wetting, mostly read at second hand (Harding 1970, Ogino 1973, Li 1992, Gladkikh 2015, and others). Nearly all is of liquid drops, whose works were divided by 0.78, the median ratio of the liquids' measured tensions to the calculated surface energies. On 46 pairs, changes were 0.73 J/m² off, against 0.84 for predicting none, but changes of substrate alone were no better than predicting none, and Fe, Co and Ni on silica came out about 1 J/m² too low. So the least change is supported only for a change of metal. A single contact angle, fitted to all pairs, does better, at 0.60. Pairs that reacted in the laboratory were left out, though some are allowed here, such as Ti on MgO. The angle was not scored, and the height and the barrier are unchecked. Three pairs that were found later, on Y₂O₃ and BaTiO₃, were missed by 0.4 to 0.6 J/m², and leave those figures nearly as they are. Only 16 of the listed crystals were compared, so the rest are unchecked, as are films of Sb, Bi and compounds.", "properties": {"work of adhesion": {"bar": "missed, with an error in a change of 0.73 J/m² where at most 0.45 was allowed, and 73% of signs right where 80% were needed", "least_change_taken_as_resolved": "0.8 J/m²"}}, "failed": {"a work of adhesion's change between two substrates": "an error in a change of 0.68 J/m², against a bar of 0.45 and 0.60 for predicting no change"}}, "known_limit": "The work to part is the strained film's, while the metal's surface energy is the unstrained one. The contact angle, the cap on the work of adhesion and any interface energy therefore mix the two, and may be biased where the strain changes the film's area by over 5%, as it does in this cell. The size of that bias wasn't calculated.", "warnings": ["The film is perfectly ordered, and none of its elements is let gather at a face. Its contact angle is only formal."], "work_of_adhesion_J_per_m2": 0.43, "work_to_part_J_per_m2": 0.43, "work_to_part_before_sides_relax_J_per_m2": 0.44, "work_to_part_by_PET_MAD_J_per_m2": 0.16, "given_back_as_sides_relax_J_per_m2": {"film": 0.01, "ceramic": 0.01}, "contact_angle_degrees": 137, "metal_surface_energy_J_per_m2": 1.63, "ceramic_surface_energy_mean_of_both_faces_J_per_m2": 0.68, "first_layer_above_highest_ceramic_atom_angstrom": 2.71, "first_layer_to_nearest_ceramic_atom": {"Au–F": {"least_angstrom": 2.87, "mean_angstrom": 3.05, "film_atoms": 4, "film_atoms_near_the_least": 3, "near_means_within_angstrom": 0.35}, "Au–Y": {"least_angstrom": 3.75, "mean_angstrom": 4.01, "film_atoms": 4, "film_atoms_near_the_least": 2, "near_means_within_angstrom": 0.35}, "Au–O": {"least_angstrom": 4.37, "mean_angstrom": 4.52, "film_atoms": 4, "film_atoms_near_the_least": 4, "near_means_within_angstrom": 0.35}, "Cu–F": {"least_angstrom": 2.56, "mean_angstrom": 3.13, "film_atoms": 12, "film_atoms_near_the_least": 3, "near_means_within_angstrom": 0.35}, "Cu–Y": {"least_angstrom": 3.94, "mean_angstrom": 4.09, "film_atoms": 12, "film_atoms_near_the_least": 11, "near_means_within_angstrom": 0.35}, "Cu–O": {"least_angstrom": 4.45, "mean_angstrom": 4.64, "film_atoms": 12, "film_atoms_near_the_least": 11, "near_means_within_angstrom": 0.35}}, "in_the_top_angstrom_of_a_cell_of_the_bare_face": "1 F", "area_angstrom2": 86.9, "film_principal_strains": [-0.0469, -0.0469], "angle_as_laid_between_film_shortest_in_plane_bond_and_face_shortest_repeat_degrees": 19.1, "k_mesh": [3, 3, 1], "electron_barrier_with_HSE06_edges_eV": 3.75, "ceramic_HSE06_gap_on_its_mesh_eV": 6.66, "barrier_range_over_the_middle_atoms_eV": 0.09, "barrier_definition": "The bulk's HSE06 conduction edge, lined up on the electrostatic potential at the slab's middle atoms, less the slab's r²SCAN+rVV10 Fermi level. The range is the span of those atoms' line-ups. That span is between single sites of a thin, relaxed slab, and isn't the mean's error. In 173 test designs the innermost atoms alone moved the mean by at most about 0.25 eV.", "bulk_HSE06_and_r2SCAN_edges_seconds_on_16_CPUs": 13, "crystals": ["YOF is indexed in R-3m, with a = 3.786 Å, c = 18.834 Å, as DFT relaxed it. It started from the Crystallography Open Database's entry 2106385, which PET-MAD relaxed first.", "Cu₃Au is indexed in Pm-3m, with a = 3.716 Å, as DFT relaxed it. It started from the Crystallography Open Database's entry 9013496, which PET-MAD relaxed first."], "structure_relaxed_by_PET_MAD": {"cell_angstrom": [[-1.893, 9.836, 0.0], [-7.572, -6.558, 0.0], [0.0, 0.0, 31.641]], "elements": ["F", "F", "F", "F", "F", "F", "F", "Y", "Y", "Y", "Y", "Y", "Y", "Y", "O", "O", "O", "O", "O", "O", "O", "O", "O", "O", "O", "O", "O", "O", "Y", "Y", "Y", "Y", "Y", "Y", "Y", "F", "F", "F", "F", "F", "F", "F", "F", "F", "F", "F", "F", "F", "F", "Y", "Y", "Y", "Y", "Y", "Y", "Y", "O", "O", "O", "O", "O", "O", "O", "O", "O", "O", "O", "O", "O", "O", "Y", "Y", "Y", "Y", "Y", "Y", "Y", "F", "F", "F", "F", "F", "F", "F", "Cu", "Cu", "Cu", "Cu", "Cu", "Cu", "Cu", "Cu", "Cu", "Cu", "Cu", "Cu", "Au", "Au", "Au", "Au", "Cu", "Cu", "Cu", "Cu", "Cu", "Cu", "Cu", "Cu", "Cu", "Cu", "Cu", "Cu", "Au", "Au", "Au", "Au", "Cu", "Cu", "Cu", "Cu", "Cu", "Cu", "Cu", "Cu", "Cu", "Cu", "Cu", "Cu", "Au", "Au", "Au", "Au", "Cu", "Cu", "Cu", "Cu", "Cu", "Cu", "Cu", "Cu", "Cu", "Cu", "Cu", "Cu", "Au", "Au", "Au", "Au"], "positions_angstrom": [[-7.573, -0.001, 5.5], [-5.68, 3.278, 5.5], [-3.787, 6.556, 5.5], [-5.68, -3.28, 5.5], [-3.787, -0.001, 5.5], [-1.894, 3.278, 5.5], [-1.894, 9.835, 5.5], [-5.68, 1.092, 6.562], [-3.786, 4.37, 6.562], [-1.894, 7.649, 6.562], [-3.786, -2.187, 6.562], [-1.894, 1.092, 6.562], [-7.572, -2.187, 6.562], [-7.572, 4.37, 6.562], [-3.787, 2.185, 7.126], [-1.894, 5.464, 7.126], [-7.573, 2.185, 7.126], [-1.894, -1.094, 7.126], [-7.573, -4.373, 7.126], [-5.68, -1.094, 7.126], [-5.68, 5.464, 7.126], [-5.679, 1.092, 8.813], [-3.786, 4.371, 8.813], [-1.893, 7.65, 8.813], [-3.786, -2.187, 8.813], [-1.893, 1.092, 8.813], [-7.572, -2.187, 8.813], [-7.572, 4.371, 8.813], [-3.786, 2.185, 9.375], [-1.893, 5.464, 9.375], [-7.572, 2.185, 9.375], [-1.893, -1.094, 9.375], [-7.572, -4.372, 9.375], [-5.679, -1.094, 9.375], [-5.679, 5.464, 9.375], [-7.572, 0.0, 10.426], [-5.679, 3.279, 10.426], [-3.786, 6.558, 10.426], [-5.679, -3.279, 10.426], [-3.786, 0.0, 10.426], [-1.893, 3.279, 10.426], [0.0, 0.0, 10.426], [-3.789, 2.187, 11.83], [-1.895, 5.464, 11.828], [-7.574, 2.186, 11.831], [-1.896, -1.09, 11.831], [-7.571, -4.372, 11.832], [-5.682, -1.092, 11.832], [-5.68, 5.469, 11.831], [-7.576, -0.002, 12.868], [-5.676, 3.28, 12.876], [-3.792, 6.555, 12.871], [-5.684, -3.278, 12.87], [-3.789, 0.004, 12.872], [-1.901, 3.282, 12.875], [-1.896, 9.836, 12.866], [-5.684, 1.095, 13.445], [-3.788, 4.374, 13.446], [-1.9, 7.645, 13.44], [-3.789, -2.181, 13.446], [-1.897, 1.096, 13.442], [-7.581, -2.19, 13.444], [-7.566, 4.37, 13.444], [-7.573, -0.006, 15.136], [-5.66, 3.281, 15.156], [-3.795, 6.548, 15.148], [-5.685, -3.274, 15.136], [-3.791, 0.011, 15.147], [-1.913, 3.282, 15.154], [-1.895, 9.835, 15.124], [-5.689, 1.088, 15.701], [-3.788, 4.38, 15.721], [-1.897, 7.65, 15.692], [-3.794, -2.18, 15.699], [-1.891, 1.087, 15.699], [-7.578, -2.187, 15.7], [-7.575, 4.373, 15.693], [-3.781, 2.171, 16.872], [-1.881, 5.48, 16.804], [-7.575, 2.198, 16.732], [-1.878, -1.098, 16.751], [-7.587, -4.393, 16.745], [-5.684, -1.091, 16.779], [-5.72, 5.487, 16.807], [-6.346, 5.456, 19.463], [-2.566, 8.725, 19.56], [-5.41, 0.524, 19.549], [-1.624, 3.794, 19.578], [-8.219, 3.83, 19.574], [-4.427, 7.105, 19.582], [-7.276, -1.092, 19.575], [-3.513, 2.179, 19.331], [-5.894, 3.023, 19.561], [-2.094, 6.286, 19.519], [-4.937, -1.899, 19.552], [-1.153, 1.379, 19.55], [-6.819, -3.548, 19.415], [-3.034, -0.279, 19.422], [-7.768, 1.362, 19.427], [-3.978, 4.64, 19.415], [-6.349, -2.185, 21.742], [-2.56, 1.106, 21.703], [-7.292, 2.729, 21.758], [-3.508, 6.012, 21.743], [-0.661, 2.74, 21.752], [-4.45, -0.542, 21.746], [-1.616, 7.656, 21.726], [-5.402, 4.377, 21.733], [-5.871, -4.641, 21.721], [-2.096, -1.352, 21.762], [-6.82, 0.286, 21.745], [-3.036, 3.557, 21.724], [-1.144, 5.199, 21.784], [-4.912, 1.921, 21.744], [-0.195, 0.279, 21.783], [-3.983, -3.007, 21.768], [-7.297, -4.91, 23.996], [-3.511, -1.632, 23.996], [-8.243, 0.008, 23.996], [-4.457, 3.287, 23.996], [-5.404, -3.271, 23.996], [-1.618, 0.008, 23.996], [-6.35, 1.647, 23.996], [-2.564, 4.926, 23.996], [-7.77, -2.451, 23.996], [-3.984, 0.828, 23.996], [-8.716, 2.467, 23.996], [-4.93, 5.746, 23.996], [-6.824, 4.106, 23.996], [-3.038, 7.385, 23.996], [-5.877, -0.812, 23.996], [-2.091, 2.467, 23.996], [-6.35, 5.472, 26.141], [-2.564, 8.751, 26.141], [-5.404, 0.554, 26.141], [-1.618, 3.833, 26.141], [-8.243, 3.833, 26.141], [-4.457, 7.112, 26.141], [-7.297, -1.085, 26.141], [-3.511, 2.194, 26.141], [-5.877, 3.014, 26.141], [-2.091, 6.292, 26.141], [-4.93, -1.905, 26.141], [-1.144, 1.374, 26.141], [-6.824, -3.544, 26.141], [-3.038, -0.265, 26.141], [-7.77, 1.374, 26.141], [-3.984, 4.653, 26.141]]}, "structure_relaxed_by_DFT": {"cell_angstrom": [[-1.893, 9.836, 0.0], [-7.572, -6.558, 0.0], [0.0, 0.0, 31.641]], "elements": ["F", "F", "F", "F", "F", "F", "F", "Y", "Y", "Y", "Y", "Y", "Y", "Y", "O", "O", "O", "O", "O", "O", "O", "O", "O", "O", "O", "O", "O", "O", "Y", "Y", "Y", "Y", "Y", "Y", "Y", "F", "F", "F", "F", "F", "F", "F", "F", "F", "F", "F", "F", "F", "F", "Y", "Y", "Y", "Y", "Y", "Y", "Y", "O", "O", "O", "O", "O", "O", "O", "O", "O", "O", "O", "O", "O", "O", "Y", "Y", "Y", "Y", "Y", "Y", "Y", "F", "F", "F", "F", "F", "F", "F", "Cu", "Cu", "Cu", "Cu", "Cu", "Cu", "Cu", "Cu", "Cu", "Cu", "Cu", "Cu", "Au", "Au", "Au", "Au", "Cu", "Cu", "Cu", "Cu", "Cu", "Cu", "Cu", "Cu", "Cu", "Cu", "Cu", "Cu", "Au", "Au", "Au", "Au", "Cu", "Cu", "Cu", "Cu", "Cu", "Cu", "Cu", "Cu", "Cu", "Cu", "Cu", "Cu", "Au", "Au", "Au", "Au", "Cu", "Cu", "Cu", "Cu", "Cu", "Cu", "Cu", "Cu", "Cu", "Cu", "Cu", "Cu", "Au", "Au", "Au", "Au"], "positions_angstrom": [[-7.573, -0.001, 5.5], [-5.68, 3.278, 5.5], [-3.787, 6.556, 5.5], [-5.68, -3.28, 5.5], [-3.787, -0.001, 5.5], [-1.894, 3.278, 5.5], [-1.894, 9.835, 5.5], [-5.68, 1.092, 6.562], [-3.786, 4.37, 6.562], [-1.894, 7.649, 6.562], [-3.786, -2.187, 6.562], [-1.894, 1.092, 6.562], [-7.572, -2.187, 6.562], [-7.572, 4.37, 6.562], [-3.787, 2.185, 7.126], [-1.894, 5.464, 7.126], [-7.573, 2.185, 7.126], [-1.894, -1.094, 7.126], [-7.573, -4.373, 7.126], [-5.68, -1.094, 7.126], [-5.68, 5.464, 7.126], [-5.679, 1.092, 8.813], [-3.786, 4.371, 8.813], [-1.893, 7.65, 8.813], [-3.786, -2.187, 8.813], [-1.893, 1.092, 8.813], [-7.572, -2.187, 8.813], [-7.572, 4.371, 8.813], [-3.786, 2.185, 9.375], [-1.893, 5.464, 9.375], [-7.572, 2.185, 9.375], [-1.893, -1.094, 9.375], [-7.572, -4.372, 9.375], [-5.679, -1.094, 9.375], [-5.679, 5.464, 9.375], [-7.572, 0.0, 10.426], [-5.679, 3.279, 10.426], [-3.786, 6.558, 10.426], [-5.679, -3.279, 10.426], [-3.786, 0.0, 10.426], [-1.893, 3.279, 10.426], [0.0, 0.0, 10.426], [-3.786, 2.187, 11.797], [-1.894, 5.464, 11.796], [-7.572, 2.186, 11.798], [-1.892, -1.091, 11.798], [-7.57, -4.372, 11.799], [-5.68, -1.093, 11.799], [-5.678, 5.467, 11.798], [-7.572, -0.001, 12.844], [-5.672, 3.281, 12.848], [-3.786, 6.555, 12.847], [-5.68, -3.276, 12.844], [-3.785, 0.002, 12.845], [-1.897, 3.282, 12.85], [-1.892, 9.836, 12.842], [-5.679, 1.095, 13.411], [-3.784, 4.375, 13.415], [-1.894, 7.646, 13.409], [-3.784, -2.182, 13.413], [-1.893, 1.096, 13.41], [-7.578, -2.188, 13.412], [-7.564, 4.372, 13.409], [-7.567, -0.005, 15.093], [-5.66, 3.281, 15.106], [-3.788, 6.55, 15.103], [-5.681, -3.271, 15.089], [-3.787, 0.008, 15.099], [-1.906, 3.282, 15.11], [-1.892, 9.835, 15.083], [-5.681, 1.09, 15.662], [-3.785, 4.38, 15.685], [-1.89, 7.65, 15.658], [-3.789, -2.182, 15.664], [-1.888, 1.088, 15.66], [-7.572, -2.186, 15.666], [-7.57, 4.377, 15.653], [-3.783, 2.172, 16.781], [-1.872, 5.481, 16.733], [-7.57, 2.2, 16.664], [-1.873, -1.099, 16.686], [-7.576, -4.39, 16.674], [-5.676, -1.094, 16.719], [-5.714, 5.486, 16.721], [-6.357, 5.456, 19.48], [-2.575, 8.731, 19.53], [-5.419, 0.528, 19.554], [-1.632, 3.801, 19.536], [-8.228, 3.834, 19.56], [-4.436, 7.111, 19.544], [-7.283, -1.089, 19.537], [-3.516, 2.189, 19.332], [-5.899, 3.026, 19.544], [-2.105, 6.294, 19.486], [-4.945, -1.896, 19.516], [-1.168, 1.386, 19.554], [-6.828, -3.548, 19.397], [-3.045, -0.268, 19.402], [-7.776, 1.366, 19.397], [-3.988, 4.645, 19.416], [-6.349, -2.185, 21.707], [-2.564, 1.099, 21.693], [-7.294, 2.726, 21.721], [-3.509, 6.011, 21.712], [-0.661, 2.737, 21.717], [-4.451, -0.544, 21.713], [-1.617, 7.652, 21.694], [-5.399, 4.376, 21.715], [-5.873, -4.641, 21.703], [-2.094, -1.358, 21.717], [-6.824, 0.282, 21.713], [-3.035, 3.552, 21.698], [-1.146, 5.195, 21.741], [-4.918, 1.919, 21.726], [-0.197, 0.275, 21.752], [-3.984, -3.005, 21.736], [-7.293, -4.915, 23.939], [-3.507, -1.636, 23.939], [-8.24, 0.003, 23.939], [-4.454, 3.282, 23.939], [-5.4, -3.276, 23.939], [-1.614, 0.003, 23.939], [-6.346, 1.642, 23.939], [-2.56, 4.921, 23.939], [-7.766, -2.456, 23.939], [-3.98, 0.823, 23.939], [-8.713, 2.462, 23.939], [-4.927, 5.741, 23.939], [-6.82, 4.102, 23.939], [-3.034, 7.38, 23.939], [-5.873, -0.817, 23.939], [-2.087, 2.462, 23.939], [-6.346, 5.468, 26.084], [-2.56, 8.746, 26.084], [-5.4, 0.55, 26.084], [-1.614, 3.828, 26.084], [-8.24, 3.828, 26.084], [-4.454, 7.107, 26.084], [-7.293, -1.09, 26.084], [-3.507, 2.189, 26.084], [-5.873, 3.009, 26.084], [-2.087, 6.287, 26.084], [-4.927, -1.91, 26.084], [-1.141, 1.369, 26.084], [-6.82, -3.549, 26.084], [-3.034, -0.27, 26.084], [-7.766, 1.369, 26.084], [-3.98, 4.648, 26.084]]}, "run_times": ["search of a film's placings with PET-MAD (148 atoms): 76 s on 16 vCPUs (AMD EPYC).", "r²SCAN+rVV10 relaxation of a slab, 5 runs (64 to 148 atoms): 38 to 651 s each on 16 vCPUs (AMD EPYC, Intel Xeon).", "r²SCAN+rVV10 levels of a slab (148 atoms): 394 s on 16 vCPUs (AMD EPYC)."]}